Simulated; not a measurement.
{"formula": "Hf2V4Al3C3", "space_group": "C2/c", "property": "orbital make-up of the electronic states", "method": {"name": "r²SCAN, with Löwdin's projections of the states", "program": "our DFT code", "known_error": "In our tests on 61 crystals, our DFT code and VASP agreed within 0.05 eV on a centre and 1 point on a share nine times in ten, but another choice of orbitals often changes a share by 10 to 60% of itself, and typically moves a centre by 0.1 eV, or by 0.3 for an early metal's d and 0.7 for a metal's p."}, "notes": ["Our DFT code projects the states on free atoms' orbitals, made orthogonal by Löwdin's method, and our own script averages over energy, so counts and shares are approximate.", "A shell's centre is the mean energy of the middle 80% of its filled states, over all its element's atoms, and its marks are the means around their 10% and 90% points. Its count includes its share of the bonds, so a formally empty shell has one too.", "Energies are from the Fermi level, and states are counted down to −17 eV. A shell may have gaps between its marks, so its centre is a mean and needn't be a level. Weight in a distant band can pull a mark far out, and the centre too.", "Densities of states are of both spins, and are converged to about 5%, except beside narrow peaks and in dips. Those at the Fermi level are averaged over about 0.1 eV, so beside a steep edge they take in its tail.", "The rest of the states lies in shells that aren't named, such as most elements' outer s, or in no orbital, as between the atoms. Most metals' empty p shells aren't projected on, so their neighbours' counts and shares take in part of that weight.", "These states are calculated without spin–orbit coupling, which would split Hf 5d."], "structure": {"cell": {"a": 9.072, "b": 5.222, "c": 13.531, "beta": 103.07}, "sites": [["Hf", "8f", 0.0422, 0.0802, 0.8884], ["V", "8f", 0.1095, 0.4075, 0.0769], ["V", "8f", 0.2284, 0.4213, 0.4231], ["Al", "4e", 0, 0.4331, 0.25], ["Al", "8f", 0.242, 0.1569, 0.2516], ["C", "4c", 0.25, 0.25, 0], ["C", "8f", 0.0852, 0.2558, 0.5]], "relaxed_in": "r²SCAN", "starting_structure": "a calculated one from the Open Quantum Materials Database"}, "values": {"filled_shells": {"Hf 5d": {"electrons_per_atom": 3.0, "centre_eV": -2.92, "lower_mark_eV": null, "upper_mark_eV": -0.5}, "V 3d": {"electrons_per_atom": 3.9, "centre_eV": -2.52, "lower_mark_eV": -6.2, "upper_mark_eV": -0.4}, "Al 3p": {"electrons_per_atom": 2.5, "centre_eV": -3.45, "lower_mark_eV": null, "upper_mark_eV": -1.3}, "C 2p": {"electrons_per_atom": 3.3, "centre_eV": -4.26, "lower_mark_eV": -5.8, "upper_mark_eV": -2.8}}, "states_at_the_fermi_level_per_eV_per_atom": 0.5, "mean_states_per_eV_per_atom_in_ranges_from_the_fermi_level": {"−1.5 to 0 eV": 0.47, "−0.3 to 0 eV": 0.49, "0 to 0.3 eV": 0.6, "0 to 1.5 eV": 0.57}, "shares_at_the_fermi_level_percent": {"V 3d": 68, "Hf 5d": 15, "Al 3p": 5, "C 2p": 4, "the rest": 8}, "states_at_the_fermi_level_per_eV_per_atom_of_its_element": {"Hf 5d": 0.44, "V 3d": 1.02, "Al 3p": 0.11, "C 2p": 0.07}}, "ground_state": {"method": "r²SCAN", "program": "our DFT code", "energy_above_hull_meV_per_atom": 0, "magnetic_order": "none"}, "notes_on_the_results": {"notes": ["Part of Hf 5d lies far down, among the s bands, which pull its lower mark down to −8.2 eV, so that isn't given as a value.", "Part of Al 3p lies far down, among the s bands, which pull its lower mark down to −7.3 eV, so that isn't given as a value.", "Within 1.5 eV of the Fermi level the density of states, per eV and atom and averaged over about 0.1 eV, is highest (0.69) at +0.40 eV. Within 1.5 eV of the Fermi level it is lowest (0.34) at −1.10 eV."]}, "run_times": {"this_property": ["Our DFT code, r²SCAN single point with density of states (24 atoms, 8×8×8 k-mesh, 15×15×15 k-mesh for the density of states): 9.0 min on 16 vCPUs (Intel Xeon)."]}}